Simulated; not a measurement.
{"formula": "SrAu3Ge3", "space_group": "P2_1/m", "property": "orbital make-up of the electronic states", "method": {"name": "r²SCAN, with Löwdin's projections of the states", "program": "our DFT code", "known_error": "In our tests on 61 crystals, our DFT code and VASP agreed within 0.05 eV on a centre and 1 point on a share nine times in ten, but another choice of orbitals often changes a share by 10 to 60% of itself, and typically moves a centre by 0.1 eV, or by 0.3 for an early metal's d and 0.7 for a metal's p."}, "notes": ["Our DFT code projects the states on free atoms' orbitals, made orthogonal by Löwdin's method, and our own script averages over energy, so counts and shares are approximate.", "A shell's centre is the mean energy of the middle 80% of its filled states, over all its element's atoms, and its marks are the means around their 10% and 90% points. Its count includes its share of the bonds, so a formally empty shell has one too.", "Energies are from the Fermi level, and states are counted down to −12 eV, or −17 for Ge 4s and Ge 4p. A shell may have gaps between its marks, so its centre is a mean and needn't be a level. Weight in a distant band can pull a mark far out, and the centre too.", "Densities of states are of both spins, and are converged to about 5%, except beside narrow peaks and in dips. Those at the Fermi level are averaged over about 0.1 eV, so beside a steep edge they take in its tail.", "The rest of the states lies in shells that aren't named, such as most elements' outer s, or in no orbital, as between the atoms. Most metals' empty p shells aren't projected on, so their neighbours' counts and shares take in part of that weight.", "The empty d shell of Sr is projected on for the shares, and not for the counts.", "The d shell of Sr is wide enough to take in part of the neighbours' states, so its weight at the Fermi level can be too high.", "These states are calculated without spin–orbit coupling, which would split Au 5d."], "structure": {"cell": {"a": 8.146, "b": 4.629, "c": 9.464, "beta": 112.38}, "sites": [["Sr", "2e", 0.1468, 0.25, 0.2838], ["Au", "2e", 0.1372, 0.25, 0.9176], ["Au", "2e", 0.556, 0.25, 0.7087], ["Au", "2e", 0.8932, 0.25, 0.4838], ["Ge", "2e", 0.2232, 0.25, 0.6861], ["Ge", "2e", 0.5681, 0.25, 0.4236], ["Ge", "2e", 0.8071, 0.25, 0.9656]], "relaxed_in": "r²SCAN", "starting_structure": "a calculated one from the Alexandria database"}, "values": {"filled_shells": {"Au 5d": {"electrons_per_atom": 9.6, "centre_eV": -4.98, "lower_mark_eV": -6.2, "upper_mark_eV": -3.6}, "Ge 4s": {"electrons_per_atom": 1.7, "centre_eV": -8.26, "lower_mark_eV": -10.5, "upper_mark_eV": -2.3}, "Ge 4p": {"electrons_per_atom": 2.9, "centre_eV": -3.06, "lower_mark_eV": -6.4, "upper_mark_eV": -0.5}}, "states_at_the_fermi_level_per_eV_per_atom": 0.29, "mean_states_per_eV_per_atom_in_ranges_from_the_fermi_level": {"−1.5 to 0 eV": 0.44, "−0.3 to 0 eV": 0.37, "0 to 0.3 eV": 0.27, "0 to 1.5 eV": 0.36}, "shares_at_the_fermi_level_percent": {"Ge 4p": 59, "Au 5d": 13, "Sr 4d": 11, "Ge 4s": 6, "the rest": 11}, "states_at_the_fermi_level_per_eV_per_atom_of_its_element": {"Sr 4d": 0.24, "Au 5d": 0.086, "Ge 4s": 0.042, "Ge 4p": 0.41}}, "ground_state": {"method": "r²SCAN", "program": "our DFT code", "energy_above_hull_meV_per_atom": 137, "magnetic_order": "none"}, "notes_on_the_results": {"notes": ["Within 1.5 eV of the Fermi level the density of states, per eV and atom and averaged over about 0.1 eV, is highest (0.55) at −0.50 eV. It stays above half of that from −2.93 to +0.18 eV, which reaches beyond those 1.5 eV. Within 1.5 eV of the Fermi level it is lowest (0.23) at +0.35 eV."]}, "run_times": {"this_property": ["Our DFT code, r²SCAN single point with density of states, 2 runs (14 atoms, 160 k-points, 1,008-point k-mesh for the density of states): 52 s to 2.3 min each on 16 vCPUs.", "Of these, the runs added for the analysis of the shells (methods run: r²SCAN) used 14 vCPU-minutes.", "Of these, the runs added for the analysis of the Fermi level (methods run: r²SCAN) used 37 vCPU-minutes.", "A calculation may also rest on runs that weren't added for it."]}}